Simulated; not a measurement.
{"formula": "PtAsP", "space_group": "P2_13", "property": "surface energy and band edges", "of": {"face": "(1 1 1)", "terminations": ["half a plane of As, with P at 0.76 Å beneath it as cut", "half a plane of As, with 3 P at 0.77 Å beneath it as cut"]}, "method": {"name": "r²SCAN on a slab", "program": "dft"}, "notes": ["The cut leaves half of one plane on each side, and a face that ends in a whole plane can have very different values.", "The cut breaks 7.5 Pt–As (2.50 Å), 5.0 Pt–P (2.41 Å) and 4.2 As–P (2.30 Å) bonds per nm², for the two new faces together.", "The slab's two sides differ, so its energy and stress are their means, and any pair of numbers is in the order of the terminations.", "The slab is bare and stoichiometric. A learned potential (PET-OMat) chose its cut.", "The values leave out spin–orbit coupling."], "caution": "Some of these results are doubtful; see the notes after them.", "values": {"mean_surface_energy_J_per_m2": null, "ionisation_energy_eV": null, "electron_affinity_eV": null}, "structure": {"cell": {"a": 5.866}, "sites": [["Pt", "4a", 0.2591, 0.2591, 0.2591], ["As", "4a", 0.636, 0.636, 0.636], ["P", "4a", 0.8628, 0.8628, 0.8628]], "relaxed_in": "r²SCAN", "starting_structure": "a calculated one from the Materials Project", "slab": {"atoms": 144, "thickness_A": 20.3, "surface_cell": {"a": 8.3, "b": 14.37, "gamma": 90.0}}}, "ground_state": {"method": "r²SCAN", "program": "dft", "energy_above_hull_meV_per_atom": 17, "magnetic_order": "none"}, "notes_on_the_results": {"notes": ["As cut, the slab has an electric field inside, from a polar cut or from charge that passes between its sides, and it wasn't relaxed. Another termination of this face needn't have one. Such a field tilts a slab's levels, and makes its energy depend on its thickness. So its figures are unreliable, and none is given as a value.", "The remaining notes are on the crystal's structure and ground state.", "At its size, the gap in r²SCAN is typically 20 to 40% too narrow, by our tests, and can be under half the real one."], "on_the_method": {"known_error": "None applies, since it gives no value."}}, "run_times": {"this_property": ["The learned potential PET-OMat, first guess at the structure, which DFT may not use (12 atoms): 10 s on 4 vCPUs (AMD EPYC).", "The learned potential PET-OMat, screening and relaxations of candidate slabs, 4 runs (at most 128 atoms): from 53 s (1 face) to 4.9 min (8 faces) on 16 vCPUs, summing to 9.1 min.", "r²SCAN relaxation in a fixed cell (24 atoms, 16 k-points, cell with vacuum, 5 steps): 77 s on 4 vCPUs (Intel Xeon Platinum 8488C).", "r²SCAN relaxation in a fixed cell, 9 runs (cell with vacuum): from 21 s (36 atoms, 16 k-points, 5 steps) to 2.9 min (48 atoms, 21 k-points, 6 steps) on 16 vCPUs, summing to 14 min.", "r²SCAN single point, 13 runs: from 19 s (12 atoms, 150 k-points) to 5.5 min (72 atoms, 15 k-points, cell with vacuum) on 4 vCPUs, summing to 24 min.", "r²SCAN single point, 12 runs: from 24 s (48 atoms, 8 k-points, cell with vacuum) to 8.9 min (144 atoms, 28 k-points, cell with vacuum) on 16 vCPUs, summing to 28 min.", "r²SCAN single point (48 atoms, 50 k-points, cell with vacuum): 7 s on one H100 GPU.", "r²SCAN single point with band energies, 4 runs (cell with vacuum): from 52 s (36 atoms, 25 k-points, bands at 28 k-points) to 4.6 min (60 atoms, 20 k-points, bands at 22 k-points) on 16 vCPUs, summing to 13 min.", "r²SCAN single point with band energies (12 atoms, 5×5×5 k-mesh, bands at 1 k-point): 10 s on 4 vCPUs (Intel Xeon Platinum 8488C).", "HSE06 single point with band energies (12 atoms, 5×5×5 k-mesh, bands at 6 k-points): 57 s on 16 vCPUs (AMD EPYC).", "HSE06 single point, 4 runs (cell with vacuum): from 34 s (24 atoms, 9 k-points) to 5.5 min (48 atoms, 8 k-points) on 16 vCPUs (AMD EPYC), summing to 11 min.", "Together these used 22 vCPU-hours and 7 s of an H100.", "These runs were for 6 cuts of its faces together."]}}